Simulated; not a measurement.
{"formula": "InGeS3", "space_group": "P-31m", "property": "point defect", "of": {"defect": "interstitial H"}, "method": {"name": "HSE06 supercell at one k-point, with the atoms held where r²SCAN+rVV10 left them after a search in PBEsol, and corrected for its size", "program": "VASP 6.6.1, with our DFT code for the band gap and the permittivities, and pydefect 0.10.1 for the correction", "known_error": "Hydrogen's levels were 0.09 eV from measured ones on average in eight semiconductors."}, "notes": ["Charges from +1 to −3 were calculated, in a supercell of 60 atoms whose images lie 10.9 Å apart. There, at one mean-value k-point, away from Γ, VASP relaxed 18 defect structures with PBEsol, and then, with r²SCAN+rVV10, the best at each charge that the defect held. A relaxation stops, often at its first step in the second functional, once it is predicted to gain under 4 meV more in the first or 8 meV in the second, and that gain is counted. One that runs out of steps may have up to 50 meV left. The size correction (after Kumagai and Oba) uses a static permittivity of 5.4 to 15.0 by axis.", "Only its likeliest places were calculated, so a lower one may have been missed. Only the nearest neighbours are listed, so longer bonds may be left out.", "The remaining notes are on the crystal's structure and ground state.", "The gap in r²SCAN+rVV10 is typically 20 to 30% too narrow, by our tests."], "caution": "The crystal's structure or ground state is in some doubt; see the notes after the results.", "values": {"host_band_gap_eV": 1.91, "stable_charges": [1, -1], "transition_levels": [{"charges": "+1/-1", "above_valence_band_eV": 1.54, "below_conduction_band_eV": 0.37}]}, "structure": {"cell": {"a": 6.298, "c": 6.549}, "sites": [["In", "2c", "1/3", "2/3", 0], ["Ge", "2e", 0, 0, 0.1782], ["S", "6k", 0.3433, 0, 0.2581]], "relaxed_in": "r²SCAN+rVV10", "starting_structure": "a calculated one from the Alexandria database"}, "ground_state": {"method": "r²SCAN+rVV10", "program": "our DFT code", "energy_above_hull_meV_per_atom": 6, "magnetic_order": "none"}, "notes_on_the_results": {"notes": ["VASP then ran HSE06 on four of the defect's structures and on the perfect cell, with the atoms held. Those are the states that were stable in r²SCAN or might become so, and the hybrid hasn't tested any other charge. The valence-band top is the perfect cell's highest level, moved by r²SCAN's step from its k-point to the true top, and the gap of 1.9 eV is HSE06's by our DFT code.", "As the Fermi level rises through the gap, the defect's charge goes from +1 to −1. (+1/−1) lies 1.54 eV above the valence-band top and 0.37 eV below the conduction-band bottom. It takes more than one electron at once (negative U), and there the charge 0 lies 0.35 eV higher by a hydrogen-like estimate.", "Counting from the valence-band top, the study from r²SCAN+rVV10's energies, in the same gap, has (+1/−1) at 1.44 eV.", "At a charge of +1, it has 1 S at 1.38 Å. At a charge of −1, it has 2 Ge at 1.75 Å.", "The remaining notes are on the crystal's structure and ground state.", "The crystal lies 6 meV per atom above another structure of this formula, one from our own calculations in space group R-3."]}, "run_times": {"this_property": ["Our DFT code, r²SCAN single point, 2 runs (10 atoms): 7 s (4×4×4 k-mesh) and 10 s (192 k-points) on 4 vCPUs (AMD EPYC).", "Our DFT code, r²SCAN single point with band energies, 2 runs (10 atoms, 4×4×4 k-mesh): 9 s (bands at 15 k-points) and 14 s (bands at 63 k-points) on 4 vCPUs (AMD EPYC).", "Our DFT code, HSE06 single point with band energies (10 atoms, 81 k-points, bands at 1 k-point): 60 s on 16 vCPUs (Intel Xeon).", "Our DFT code, r²SCAN single point with band energies (10 atoms, 96 k-points, bands at 4 k-points): 8 s on 4 vCPUs (Intel Xeon).", "Our DFT code, r²SCAN DFPT Γ-point phonons, permittivity and Born charges with their ground state (10 atoms, 81 k-points, further k-points of its own for the field's response): 93 s on 4 vCPUs (Intel Xeon 6975P-C).", "pydefect, finite-size charge corrections, 34 runs: 2 to 5 s each on 4 vCPUs, summing to 97 s.", "Its runs, timed or not, include those on the perfect crystal, and the semilocal search for the defect's structures."]}}